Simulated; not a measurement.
{"formula": "Ca3C3Se", "space_group": "P1", "property": "phonon spectrum", "method": {"name": "harmonic phonons by finite displacements in r²SCAN", "program": "The DFT code for the forces and phonopy 4.13 for the interpolation, with our own scripts for the force constants and sums", "known_error": "In our tests of r²SCAN on insulators without moments, the highest optical frequency at Γ, without any longitudinal shift, was typically 1.3% from the measured one (91 crystals) and the entropy at 298 K 1.2% (62), with nine in ten within about 6 and 4%, but one soft polar mode was 30% too low."}, "notes": ["The force constants are from frozen waves at 8 distinct wavevectors, on a superlattice that is at least 7 Å across.", "The LO–TO splitting is from Born charges and ε∞ found by perturbation theory with r²SCAN.", "The optical frequencies at Γ are without the shift of the longitudinal modes.", "The sums over the modes are given whether or not the crystal survives to each temperature, and leave out anharmonicity and thermal expansion.", "An instability between the calculated wavevectors could be missed, as could a weak one to a uniform strain.", "The Debye temperature is that of a Debye spectrum with the same mean frequency, and can lie far from the usual one, which rests on the sound waves.", "The dispersion's lines are in the reciprocal axes of the conventional cell, and run from Γ up to the wave that doubles the primitive cell. A point with * is interpolated, which is least sure for the lowest branches, and can make a real mode imaginary. At ζ = 0 the longitudinal modes have their shift for that direction. On a superlattice under 10 Å across, a low mode with * can be off by half or more, as one was in our test of HfVGe. Here the interpolation may well make the lowest modes too soft.", "A negative frequency is an imaginary one.", "Wavevectors q are in the reciprocal axes of the conventional cell."], "caution": "Some of these results are doubtful; see the notes after them.", "values": {"has_imaginary_modes": false, "highest_frequency_cm-1": 1735, "optical_frequencies_at_gamma_cm-1": [98, 128, 135, 154, 172, 180, 195, 226, 235, 254, 262, 302, 307, 363, 630, 668, 1153, 1667], "highest_longitudinal_frequency_at_gamma_cm-1": 1735, "frequencies_at_zone_boundary_cm-1": {"q = (0, 1/2, 0)": [25, 83, 106, 119, 138, 147, 153, 156, 168, 187, 212, 227, 259, 266, 303, 349, 392, 631, 670, 1155, 1716], "q = (0, 0, 1/2)": [66, 88, 93, 110, 110, 126, 151, 164, 183, 188, 223, 243, 263, 272, 306, 346, 367, 630, 669, 1153, 1704], "q = (0, 1/2, 1/2)": [69, 84, 91, 104, 120, 124, 143, 160, 172, 205, 232, 241, 261, 287, 305, 335, 358, 630, 670, 1157, 1721], "q = (1/2, 1/2, 0)": [89, 112, 114, 128, 146, 156, 173, 175, 197, 198, 223, 239, 267, 301, 333, 349, 364, 633, 674, 1151, 1642], "q = (1/2, 0, 0)": [90, 108, 123, 129, 140, 160, 170, 182, 190, 213, 237, 239, 253, 300, 323, 345, 361, 634, 672, 1151, 1651], "q = (1/2, 0, 1/2)": [94, 103, 112, 135, 138, 153, 175, 177, 197, 205, 228, 240, 262, 302, 317, 347, 374, 634, 672, 1151, 1649], "q = (1/2, 1/2, 1/2)": [98, 115, 127, 131, 138, 156, 169, 173, 197, 217, 224, 243, 258, 296, 322, 351, 364, 633, 674, 1151, 1650]}, "dispersion_cm-1": {"(ζ, 0, 0)": {"ζ = 0": [0, 0, 0, 107, 128, 142, 159, 172, 181, 196, 227, 238, 255, 267, 306, 363, 403, 631, 669, 1153, 1668], "ζ = 1/8*": [25, 44, 66, 117, 129, 143, 157, 170, 186, 202, 227, 238, 253, 273, 309, 357, 398, 631, 669, 1153, 1666], "ζ = 1/4*": [55, 81, 110, 122, 136, 150, 162, 169, 186, 213, 232, 240, 248, 290, 314, 342, 386, 633, 670, 1152, 1660], "ζ = 3/8*": [80, 101, 122, 128, 136, 160, 168, 180, 187, 213, 237, 241, 248, 300, 324, 335, 371, 634, 672, 1151, 1654], "ζ = 1/2": [90, 108, 123, 129, 140, 160, 170, 182, 190, 213, 237, 239, 253, 300, 323, 345, 361, 634, 672, 1151, 1651]}, "(0, ζ, 0)": {"ζ = 0": [0, 0, 0, 98, 133, 138, 160, 172, 180, 196, 234, 243, 255, 269, 306, 357, 410, 630, 668, 1154, 1697], "ζ = 1/8*": [-12, 37, 55, 98, 133, 138, 157, 171, 179, 194, 227, 247, 255, 268, 306, 354, 408, 630, 669, 1154, 1700], "ζ = 1/4": [18, 68, 91, 103, 129, 139, 153, 166, 172, 192, 214, 246, 260, 269, 304, 348, 403, 631, 669, 1154, 1707], "ζ = 3/8*": [16, 83, 100, 121, 131, 143, 158, 160, 167, 190, 206, 237, 259, 267, 304, 348, 395, 631, 670, 1155, 1713], "ζ = 1/2": [25, 83, 106, 119, 138, 147, 153, 156, 168, 187, 212, 227, 259, 266, 303, 349, 392, 631, 670, 1155, 1716]}, "(0, 0, ζ)": {"ζ = 0": [0, 0, 0, 99, 130, 135, 163, 177, 193, 195, 226, 236, 258, 270, 306, 354, 379, 630, 669, 1153, 1696], "ζ = 1/8*": [20, 29, 39, 99, 129, 132, 162, 179, 189, 195, 225, 237, 259, 270, 306, 353, 377, 630, 669, 1153, 1697], "ζ = 1/4*": [39, 57, 76, 98, 123, 125, 158, 181, 183, 191, 224, 241, 261, 271, 306, 350, 373, 630, 669, 1153, 1700], "ζ = 3/8*": [56, 80, 92, 108, 115, 119, 153, 172, 184, 188, 223, 243, 262, 272, 306, 348, 369, 630, 669, 1153, 1703], "ζ = 1/2": [66, 88, 93, 110, 110, 126, 151, 164, 183, 188, 223, 243, 263, 272, 306, 346, 367, 630, 669, 1153, 1704]}}, "density_of_states": {"bin_width_cm-1": 100, "percent_of_modes": [9, 35, 21, 16, 0, 0, 10, 0, 0, 0, 0, 5, 0, 0, 0, 0, 4, 1]}, "mean_frequency_cm-1": 360, "mean_frequency_by_element_cm-1": {"Ca": 185, "C": 612, "Se": 133}, "debye_temperature_of_the_mean_frequency_K": 691, "widest_gap_cm-1": 481, "branch_groups": [{"branches": 17, "range_cm-1": [0, 420], "kinetic_energy_percent": {"Ca": 53, "C": 30, "Se": 18}}, {"branches": 1, "range_cm-1": [630, 634], "kinetic_energy_percent": {"C": 100}}, {"branches": 1, "range_cm-1": [668, 674], "kinetic_energy_percent": {"C": 98}}, {"branches": 1, "range_cm-1": [1149, 1159], "kinetic_energy_percent": {"C": 100}}, {"branches": 1, "range_cm-1": [1640, 1735], "kinetic_energy_percent": {"C": 100}}], "zero_point_energy_meV_per_atom": 67.0, "vibrational_free_energy_meV_per_atom": {"50 K": 67, "100 K": 65, "200 K": 52, "298 K": 31, "600 K": -71, "1000 K": -260}, "vibrational_entropy_J_per_K_mol_atoms": {"50 K": 1.8, "100 K": 7.0, "200 K": 16.9, "298 K": 24.3, "600 K": 39.2, "1000 K": 51.1}, "isochoric_heat_capacity_J_per_K_mol_atoms": {"50 K": 4.3, "100 K": 10.9, "200 K": 17.2, "298 K": 19.7, "600 K": 22.7, "1000 K": 23.9}, "isochoric_specific_heat_at_298_K_J_per_g_K": 0.587, "mean_on_site_force_constant_N_per_m": {"Ca": 94, "C": 424, "Se": 93}, "rms_displacement_along_one_axis_at_298_K_Å": null, "rms_displacement_along_one_axis_at_0_K_Å": null, "rms_displacement_by_axis_at_298_K_Å": null}, "structure": {"cell": {"a": 3.883, "b": 5.517, "c": 6.851, "alpha": 101.23, "beta": 106.39, "gamma": 108.14}, "sites": [["Ca", "1a", 0, 0, 0], ["Ca", "1a", 0.0215, 0.3741, 0.6708], ["Ca", "1a", 0.5132, 0.6645, 0.3814], ["C", "1a", 0.2139, 0.8382, 0.6595], ["C", "1a", 0.2653, 0.0049, 0.5422], ["C", "1a", 0.3083, 0.1619, 0.42], ["Se", "1a", 0.7444, 0.4644, 0.0339]], "relaxed_in": "r²SCAN", "starting_structure": "a calculated one from the Open Quantum Materials Database"}, "ground_state": {"method": "r²SCAN", "program": "dft", "energy_above_hull_meV_per_atom": 104, "magnetic_order": "none"}, "notes_on_the_results": {"notes": ["No mode is imaginary at the wavevectors that were calculated. Between them the interpolation dips to 18i cm⁻¹ in a few modes, which is probably its own error. Calculated directly at q = (0, 1/4, 0), where it gave 13i, the lowest mode is 18 cm⁻¹.", "The zone's boundary is listed only where a wave doubles the cell. The softest mode there has 45% of its kinetic energy on Se, 35% on Ca and 19% on C, and moves the atoms mostly along a. C moves furthest.", "The displacements are unsettled and may be far off, and the sums at 50 to 200 K are less sure than the rest, since they rest on the longest waves, which the interpolation makes too soft.", "The remaining notes are on the crystal's structure and ground state.", "Another structure of this formula, one from OQMD in space group P-6m2, lies 10 meV per atom below the crystal.", "At its size, the gap in r²SCAN is typically 20 to 40% too narrow, by our tests, and can be under half the real one."]}, "run_times": {"this_property": ["r²SCAN single point, 44 runs (7 atoms): from 21 s (192 k-points) to 40 s (224 k-points) on 4 vCPUs (Intel Xeon), summing to 20 min.", "r²SCAN single point, 168 runs: from 6 s (14 atoms, 96 k-points) to 48 s (28 atoms, 56 k-points) on 16 vCPUs, summing to 41 min.", "r²SCAN DFPT permittivity and Born charges with their ground state (7 atoms, 120 k-points, further k-points of its own for the field's response): 36 s on 16 vCPUs (Intel Xeon).", "phonopy, phonon spectrum and thermal properties from given force constants (7 atoms): 4 s on 4 vCPUs (AMD EPYC).", "phonopy, phonon density of states from given force constants (7 atoms): 2 s on 4 vCPUs (AMD EPYC).", "phonopy, phonon dispersion from given force constants (7 atoms): 2 s on 4 vCPUs (AMD EPYC).", "Together these used 13 vCPU-hours."]}}